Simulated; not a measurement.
{"formula": "Nb2PdAu", "space_group": "P4/mmm", "property": "electric field gradients and quadrupole couplings", "method": {"name": "r²SCAN", "program": "our DFT code", "known_error": "These runs use's own PAW data, which differ from the ground state's."}, "notes": ["The gradients are for atoms at rest. Vzz is the tensor's principal value of largest size. A coupling is the size of eQVzz/h, for the isotope's tabulated quadrupole moment Q (Stone, IAEA, INDC(NDS)-0833, 2021).", "Spin–orbit coupling is left out, which can move the gradients at and beside Au. In our tests it moved some heavy elements' by next to nothing, and Bi's in Bi₂Se₃ by over half."], "caution": "Some of these results are doubtful; see the notes after them.", "structure": {"cell": {"a": 3.981, "c": 4.205}, "sites": [["Nb", "2e", 0, 0.5, 0.5], ["Pd", "1a", 0, 0, 0], ["Au", "1c", 0.5, 0.5, 0]], "relaxed_in": "r²SCAN", "starting_structure": "a calculated one from the Alexandria database"}, "values": {"sites": {"Nb": {"Vzz_1e21_V_per_m2": 1.38, "asymmetry": 0.57, "isotope": "93Nb", "quadrupole_coupling_size_MHz": 10.7, "highest_NQR_line_MHz": 1.73}, "Pd": {"Vzz_1e21_V_per_m2": -3.89, "asymmetry": 0.0, "isotope": "105Pd", "quadrupole_coupling_size_MHz": 62.1, "highest_NQR_line_MHz": 18.6}, "Au": {"Vzz_1e21_V_per_m2": -11.0, "asymmetry": 0.0, "Vzz_axis": "along c", "isotope": "197Au", "quadrupole_coupling_size_MHz": 146, "highest_NQR_line_MHz": 72.8}}}, "ground_state": {"method": "r²SCAN", "program": "our DFT code", "energy_above_hull_meV_per_atom": 41, "magnetic_order": "none"}, "notes_on_the_results": {"notes": ["By Löwdin's projections in our DFT code, Au's d orbitals hold 9.49 electrons, and dxy + dx²−y² − (dxz + dyz)/2 − dz² is +0.05, with z along the axis of Vzz. These counts move charge from anions to cations, so they compare only between sites with like neighbours, and to about 0.03 electron. A positive imbalance makes Vzz more positive, but uneven p orbitals, which aren't counted, often outweigh it.", "The gradient at Pd is what is left of large parts that cancel. In our repeats of gradients over 0.3 × 10²¹ V/m² that passed our other checks, our DFT code's and VASP's sizes differed by over a quarter at 3 of 36 sites of Pd.", "The gradient at Au is less sure than the known error says. Those of linear gold(I) were 11 to 38% too small, and those of square-planar gold(III) up to 1.9 mm/s off, most of all where the measured one is near zero.", "At Nb and Pd, a coarser mesh of k-points may change the gradient by up to a quarter, or by 0.04 × 10²¹ V/m² where it is small."]}, "run_times": {"this_property": ["Our DFT code, r²SCAN single point with electric field gradients (4 atoms, 14,994 k-points): 40 s on 4 vCPUs (Intel Xeon).", "Our DFT code, r²SCAN single point with electric field gradients on a coarser k-mesh as a check (4 atoms, 5,850 k-points): 67 s on 4 vCPUs (Intel Xeon).", "Our DFT code, r²SCAN single point (4 atoms, 3,136 k-points): 23 s on 4 vCPUs (AMD EPYC).", "Together these used 8.7 vCPU-minutes."]}}